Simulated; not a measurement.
{"material": "amorphous SiO₂/largely crystalline HfO₂ with an oxide layer of 75% Ca and 25% Sc", "family": "dipole layers between amorphous silica and largely crystalline hafnia", "design": {"dopant": "Ca", "codopant": "Sc", "share": 25}, "added_cations_1e14_per_cm2": {"Ca": 5.44, "Sc": 1.81}, "method": "Learned potentials made this structure. NEP89 quenched the two films, and PET-MAD relaxed them, and then, with every mass set to 25 u, melted the middle of the stack at 5000 K, held it at 3200 K for 4.5 ps, cooled it to 1400 K in 9 ps and then to 100 K, and relaxed it. r²SCAN at 500 eV (PAW, Γ point, dipole correction) then relaxed it for up to 12 steps, towards 0.12 eV/Å. Atoms tagged 0 stayed where the potentials put them, and those tagged 2 moved as one body. The undoped stacks' and crystalline oxides' values were calculated beforehand in the DFT code, with the same PAW files. A threshold shift is the vacuum step of a blank, which is the same stack with a layer of HfO₂, less this stack's.", "check_against_measurements": "This method missed its check: for six elements, differences between mean shifts were 0.32 V off, where 0.25 was allowed and predicting no change gives 0.44. That supports a large change's direction, and not its size. The other quantities are unchecked. No measured shift was compared for Ca. Measured with Sc alone, in other stacks: −0.05 V for a whole film of its oxide, with fixed charge taken out (Adachi et al., ECS Transactions 11(4), 157, 2007).", "limits": "There is no silicon channel, gate metal or fixed charge, and the layer was put at the interface by hand. The potentials have no explicit long-range electrostatics. PET-MAD's energies favour large dipoles more than r²SCAN's do, so it probably exaggerates differences between layers. The slab's free faces can set its gap. The melt's height is fixed by an assumed volume for each oxide, which the added thickness mostly repeats.", "note": "This is one small glass. Its step scatters from glass to glass by 0.6 to 1.2 V, depending on the layer, so only the mean of many is a prediction. A state's shares are as the DFT code divides it among the atoms, and another division would give other shares.", "zero_of_the_shifts": "The blank only adds HfO₂ to HfO₂, which should shift nothing, yet its vacuum step lies 0.26 ± 0.05 V from that of the stack with no layer, for an unknown cause. So the zero of these shifts is unsure by about that much, and those from the blank were mostly more negative than the measured ones.", "threshold_shift_of_all_cells_V": {"mean": -0.64, "standard_error": 0.078, "cells": 128, "mean_from_the_stack_with_no_layer": -0.376}, "r2SCAN": {"vacuum_step_hafnia_less_silica_eV": -0.231, "slab_gap_eV": 3.391, "highest_filled_state_shares": {"O": 0.94, "Si": 0.04, "Hf": 0.0, "Ca": 0.02, "Sc": 0.0}, "lowest_empty_state_shares": {"O": 0.59, "Si": 0.38, "Hf": 0.0, "Ca": 0.03, "Sc": 0.0}, "threshold_shift_V": -1.377, "largest_force_left_eV_per_angstrom": 0.089, "dopants": {"Ca": {"effective_coordination_number": 4.81, "oxygen_bond_angstrom": 2.338, "share_of_its_oxygens_on_Si": 0.65, "share_of_its_oxygens_on_Hf": 0.54}, "Sc": {"effective_coordination_number": 5.82, "oxygen_bond_angstrom": 2.124, "share_of_its_oxygens_on_Si": 0.18, "share_of_its_oxygens_on_Hf": 0.82}}, "Si_O_Si_bridges": 39, "oxygens_on_one_Si": 17, "O_O_bonds": 0}, "structure_from_the_learned_potentials": {"cell_angstrom": [10.5, 10.5, 29.0], "elements": "O O O Si O Si O Si O O O Si Si O Si O Si O O Si O O O Si Si O O O Si Si O Si O Si O Si O Si O Si O O Si O Si O O O O Si O O O O O O O O O O Si O Si O Si O O O O O Si O Hf Hf O Hf O O O O O O Hf O Hf Hf O Hf O Hf O O O O O Hf Hf Hf O O Hf O Hf O O O O Hf Hf O O O Hf O O O Hf O O Hf O O O Hf O O O O O O Hf O Hf O O O Hf O O Hf O O Hf O O Ca O Ca Ca O O Ca Sc O O O Sc Ca O O Ca", "tags": "11101001101000111110100100000011100101010110010010110101001111001000111022211212212212111122111211121212112121212212112221222121211121221212122111111111111111111", "positions_angstrom": [[3.437, 5.14, 15.585], [4.274, 1.573, 12.346], [4.649, 0.221, 10.103], [3.048, 6.274, 8.706], [2.472, 5.882, 10.119], [3.704, 4.766, 6.241], [3.866, 1.414, 7.751], [4.861, 0.118, 11.744], [0.34, 4.083, 15.942], [5.513, 8.206, 5.626], [7.057, 5.836, 11.985], [8.765, 9.824, 6.559], [5.03, 0.634, 8.568], [2.208, 0.648, 5.802], [0.858, 7.743, 14.233], [6.286, 7.902, 10.45], [5.597, 7.032, 9.262], [0.485, 7.262, 12.78], [8.923, 1.712, 9.918], [8.962, 6.721, 6.75], [3.886, 6.794, 13.368], [8.94, 5.704, 8.03], [10.147, 10.12, 5.714], [4.266, 5.417, 14.196], [7.987, 1.631, 8.545], [7.657, 6.452, 5.779], [0.04, 3.918, 9.187], [5.44, 9.821, 7.676], [5.764, 9.775, 6.07], [8.961, 4.293, 8.826], [2.258, 8.64, 14.248], [7.458, 7.396, 11.506], [0.949, 1.373, 9.564], [3.611, 1.467, 6.151], [2.461, 5.691, 5.638], [3.76, 8.384, 13.652], [8.666, 0.412, 7.748], [10.413, 2.285, 13.066], [1.766, 6.825, 7.885], [0.847, 10.3, 9.314], [6.324, 6.992, 7.823], [8.058, 4.382, 10.142], [5.132, 2.96, 12.759], [6.371, 1.542, 8.618], [6.106, 6.777, 6.218], [0.097, 0.736, 12.619], [8.414, 3.063, 7.896], [5.112, 5.533, 5.815], [3.79, 9.465, 12.356], [1.471, 6.856, 6.276], [5.668, 5.486, 9.796], [0.658, 9.252, 10.418], [4.819, 0.511, 5.474], [6.268, 10.342, 12.401], [8.879, 8.308, 7.155], [5.934, 3.414, 11.403], [3.632, 4.993, 7.861], [3.628, 3.132, 5.828], [1.315, 2.624, 13.828], [0.011, 3.077, 11.604], [0.037, 5.581, 16.329], [7.482, 8.078, 12.996], [1.202, 9.896, 6.221], [1.726, 8.403, 5.741], [6.637, 4.738, 10.843], [1.096, 9.805, 7.825], [4.09, 7.516, 8.904], [7.354, 10.024, 5.742], [9.08, 2.768, 13.855], [4.103, 4.151, 13.167], [10.374, 2.52, 10.126], [10.402, 6.494, 6.008], [4.225, 9.454, 23.092], [9.482, 9.449, 23.104], [5.372, 0.701, 23.526], [4.96, 9.375, 19.526], [1.245, 4.234, 19.974], [0.446, 2.449, 21.707], [7.169, 3.588, 16.551], [5.697, 5.953, 21.707], [5.368, 4.204, 23.521], [3.867, 0.16, 18.465], [4.221, 5.951, 23.091], [8.228, 2.449, 21.521], [4.474, 0.646, 16.595], [1.563, 0.701, 21.989], [4.703, 2.476, 17.161], [1.421, 2.429, 15.9], [0.732, 9.484, 17.37], [7.836, 4.676, 18.115], [0.448, 9.451, 21.709], [8.223, 5.953, 21.52], [8.878, 9.186, 18.235], [9.453, 3.871, 18.924], [6.588, 4.441, 19.733], [1.558, 7.7, 21.985], [5.187, 6.033, 19.491], [9.577, 9.951, 16.155], [6.418, 7.741, 19.874], [2.932, 0.706, 23.464], [0.293, 9.602, 19.229], [0.125, 7.696, 23.519], [10.412, 5.858, 19.575], [5.367, 7.702, 23.522], [5.75, 5.474, 14.831], [6.288, 0.614, 19.941], [8.186, 0.702, 23.482], [6.757, 9.543, 14.337], [4.222, 2.451, 23.094], [6.195, 2.742, 13.919], [2.971, 5.948, 21.502], [6.229, 6.054, 17.659], [1.559, 4.199, 21.987], [2.976, 9.462, 21.504], [2.963, 1.088, 15.452], [5.703, 9.454, 21.712], [0.349, 2.45, 19.409], [10.231, 8.815, 14.642], [2.928, 4.202, 23.46], [9.48, 2.447, 23.104], [0.443, 5.948, 21.704], [0.939, 6.619, 15.403], [8.182, 7.702, 23.477], [6.813, 4.202, 22.003], [0.125, 4.198, 23.521], [3.99, 7.661, 18.983], [2.975, 2.449, 21.503], [9.523, 0.851, 19.425], [2.929, 7.703, 23.454], [1.636, 2.458, 17.935], [7.749, 0.327, 18.643], [0.093, 1.083, 15.775], [9.477, 5.947, 23.103], [8.884, 7.582, 10.86], [8.182, 4.2, 23.477], [8.232, 9.459, 21.521], [7.655, 2.072, 15.115], [0.129, 0.698, 23.524], [0.8, 7.699, 19.87], [6.817, 0.702, 22.006], [8.673, 6.434, 18.825], [5.702, 2.451, 21.713], [6.812, 7.702, 22.004], [1.45, 0.677, 19.916], [6.204, 9.505, 17.907], [0.569, 6.759, 10.634], [8.941, 5.816, 16.337], [7.742, 6.254, 14.478], [3.643, 2.519, 19.178], [8.216, 1.047, 16.907], [7.684, 8.412, 15.807], [2.215, 0.571, 13.391], [5.122, 4.395, 16.645], [4.805, 8.886, 14.757], [0.738, 5.915, 17.773], [8.39, 0.184, 14.429], [7.419, 7.787, 17.76], [2.774, 6.651, 17.308], [6.073, 0.639, 15.416], [3.999, 4.866, 18.384], [9.592, 9.3, 12.374]]}, "structure_after_r2SCAN": {"cell_angstrom": [10.5, 10.5, 29.0], "elements": "O O O Si O Si O Si O O O Si Si O Si O Si O O Si O O O Si Si O O O Si Si O Si O Si O Si O Si O Si O O Si O Si O O O O Si O O O O O O O O O O Si O Si O Si O O O O O Si O Hf Hf O Hf O O O O O O Hf O Hf Hf O Hf O Hf O O O O O Hf Hf Hf O O Hf O Hf O O O O Hf Hf O O O Hf O O O Hf O O Hf O O O Hf O O O O O O Hf O Hf O O O Hf O O Hf O O Hf O O Ca O Ca Ca O O Ca Sc O O O Sc Ca O O Ca", "tags": "11101001101000111110100100000011100101010110010010110101001111001000111022211212212212111122111211121212112121212212112221222121211121221212122111111111111111111", "positions_angstrom": [[3.539, 5.279, 15.488], [4.31, 1.587, 12.314], [4.638, 0.231, 10.08], [3.048, 6.274, 8.706], [2.482, 5.876, 10.114], [3.704, 4.766, 6.241], [3.866, 1.414, 7.751], [4.912, 0.15, 11.704], [0.516, 4.16, 15.81], [5.513, 8.206, 5.626], [7.08, 5.866, 11.937], [8.765, 9.824, 6.559], [5.03, 0.634, 8.568], [2.208, 0.648, 5.802], [0.93, 7.809, 14.13], [6.293, 7.93, 10.425], [5.597, 7.046, 9.259], [0.498, 7.311, 12.701], [8.936, 1.717, 9.912], [8.962, 6.721, 6.75], [3.98, 6.821, 13.198], [8.94, 5.704, 8.03], [10.147, 10.12, 5.714], [4.339, 5.473, 14.075], [7.987, 1.631, 8.545], [7.657, 6.452, 5.779], [0.04, 3.918, 9.187], [5.44, 9.821, 7.676], [5.764, 9.775, 6.07], [8.961, 4.293, 8.826], [2.352, 8.654, 14.13], [7.488, 7.419, 11.45], [0.963, 1.38, 9.547], [3.611, 1.467, 6.151], [2.461, 5.691, 5.638], [3.852, 8.394, 13.544], [8.666, 0.412, 7.748], [10.488, 2.326, 13.014], [1.766, 6.825, 7.885], [0.89, 10.307, 9.317], [6.324, 6.992, 7.823], [8.062, 4.388, 10.133], [5.149, 2.983, 12.695], [6.371, 1.542, 8.618], [6.106, 6.777, 6.218], [0.15, 0.784, 12.528], [8.414, 3.063, 7.896], [5.112, 5.533, 5.815], [3.859, 9.487, 12.277], [1.471, 6.856, 6.276], [5.667, 5.504, 9.779], [0.708, 9.245, 10.406], [4.819, 0.511, 5.474], [6.343, 10.381, 12.306], [8.879, 8.308, 7.155], [5.936, 3.423, 11.332], [3.632, 4.993, 7.861], [3.628, 3.132, 5.828], [1.41, 2.625, 13.749], [0.053, 3.134, 11.567], [0.164, 5.639, 16.21], [7.553, 8.117, 12.926], [1.202, 9.896, 6.221], [1.726, 8.403, 5.741], [6.642, 4.757, 10.816], [1.096, 9.805, 7.825], [4.09, 7.516, 8.904], [7.354, 10.024, 5.742], [9.166, 2.838, 13.798], [4.126, 4.174, 13.1], [10.391, 2.525, 10.117], [10.402, 6.494, 6.008], [4.369, 9.622, 22.953], [9.626, 9.617, 22.965], [5.516, 0.869, 23.387], [5.04, 9.531, 19.435], [1.358, 4.398, 19.842], [0.589, 2.617, 21.569], [7.251, 3.701, 16.435], [5.841, 6.121, 21.568], [5.512, 4.372, 23.382], [3.955, 0.329, 18.414], [4.365, 6.118, 22.952], [8.372, 2.617, 21.382], [4.579, 0.75, 16.535], [1.707, 0.869, 21.851], [4.773, 2.605, 17.014], [1.527, 2.461, 15.817], [0.809, 9.581, 17.267], [7.957, 4.823, 17.968], [0.592, 9.618, 21.57], [8.367, 6.12, 21.382], [8.954, 9.329, 18.146], [9.549, 4.02, 18.807], [6.707, 4.594, 19.6], [1.701, 7.868, 21.847], [5.303, 6.184, 19.371], [9.648, 10.024, 16.054], [6.529, 7.902, 19.736], [3.075, 0.874, 23.326], [0.369, 9.756, 19.116], [0.269, 7.863, 23.38], [10.513, 6.013, 19.453], [5.511, 7.869, 23.384], [5.838, 5.516, 14.674], [6.388, 0.779, 19.817], [8.33, 0.869, 23.344], [6.834, 9.604, 14.259], [4.366, 2.618, 22.955], [6.24, 2.795, 13.829], [3.114, 6.115, 21.364], [6.337, 6.189, 17.521], [1.703, 4.367, 21.848], [3.12, 9.63, 21.365], [3.045, 1.085, 15.389], [5.847, 9.622, 21.574], [0.443, 2.607, 19.304], [10.353, 8.93, 14.534], [3.072, 4.37, 23.321], [9.623, 2.614, 22.965], [0.586, 6.116, 21.565], [1.036, 6.694, 15.29], [8.326, 7.869, 23.338], [6.957, 4.369, 21.864], [0.268, 4.366, 23.383], [4.106, 7.81, 18.854], [3.119, 2.616, 21.364], [9.608, 1.026, 19.266], [3.072, 7.871, 23.316], [1.731, 2.594, 17.832], [7.836, 0.474, 18.523], [0.152, 1.166, 15.696], [9.621, 6.115, 22.964], [8.898, 7.592, 10.769], [8.325, 4.368, 23.338], [8.375, 9.626, 21.382], [7.708, 2.156, 15.016], [0.273, 0.866, 23.385], [0.909, 7.853, 19.735], [6.961, 0.87, 21.868], [8.785, 6.587, 18.662], [5.846, 2.619, 21.574], [6.956, 7.87, 21.865], [1.533, 0.826, 19.789], [6.253, 9.671, 17.777], [0.562, 6.731, 10.601], [9.065, 5.839, 16.199], [7.832, 6.298, 14.396], [3.732, 2.689, 19.051], [8.268, 1.141, 16.77], [7.805, 8.505, 15.725], [2.249, 0.542, 13.353], [5.227, 4.529, 16.529], [4.908, 8.863, 14.649], [0.838, 6.026, 17.653], [8.455, 0.251, 14.311], [7.486, 7.942, 17.683], [2.871, 6.786, 17.199], [6.128, 0.701, 15.291], [4.12, 5.021, 18.27], [9.621, 9.355, 12.303]]}, "run_times": ["melt and quench of 2 cells with the learned potential PET-MAD, 64 runs (161 atoms): 2,062 to 7,058 s each on 4 vCPUs (AMD EPYC, Intel Xeon).", "r²SCAN relaxation, 128 runs (161 atoms): 92 to 856 s each on 16 vCPUs (AMD EPYC, Intel Xeon).", "HSE06 single point, 4 runs (161 atoms): 427 to 442 s each on 16 vCPUs (AMD EPYC)."]}